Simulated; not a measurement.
{"formula": "Sc2TiRu3", "space_group": "P4/mmm", "property": "Mössbauer parameters", "of": {"nucleus": "99Ru"}, "method": {"name": "r²SCAN", "program": "dft", "known_error": "In our tests its isomer shifts missed 11 measured ones by 0.06 mm/s on average, of a range of 1.9."}, "notes": ["The parameters are for atoms at rest. Velocities are for the γ ray of 89.4 keV. The coupling is eQVzz, for the excited level's tabulated quadrupole moment Q of +231 mb (Stone, IAEA, INDC(NDS)-0833, 2021). A site's number counts its element's sites in the structure's order.", "The isomer shift is against Ru metal, from the density at the nucleus by a straight line that is fitted to the measured shifts of 11 sites. Four of those are complex ions, which we calculated in salts of our own choice. We haven't compared this nucleus's calculated couplings with measured ones."], "caution": "Some of these results are doubtful; see the notes after them.", "structure": {"cell": {"a": 3.136, "c": 9.522}, "sites": [["Sc", "2g", 0, 0, 0.3314], ["Ti", "1a", 0, 0, 0], ["Ru", "1d", 0.5, 0.5, 0.5], ["Ru", "2h", 0.5, 0.5, 0.1547]], "relaxed_in": "r²SCAN", "starting_structure": "a calculated one from the Alexandria database"}, "values": {"sites": {"Ru1": {"isomer_shift_mm_per_s": -0.08, "quadrupole_coupling_mm_per_s": 0.07}, "Ru2": {"isomer_shift_mm_per_s": -0.05, "quadrupole_coupling_mm_per_s": 0.02}}, "mean_isomer_shift_mm_per_s": -0.06}, "ground_state": {"method": "r²SCAN", "program": "dft", "energy_above_hull_meV_per_atom": 4, "magnetic_order": "none"}, "notes_on_the_results": {"notes": ["At Ru1, a coarser mesh of k-points changes the quadrupole coupling by 0.02 mm/s.", "So its gradient, in 10²¹ V/m², isn't given as a value: Vzz = +0.84 along c and η = 0.", "At Ru2, a coarser mesh of k-points changes the quadrupole coupling by 0.01 mm/s.", "So its gradient, in 10²¹ V/m², isn't given as a value: Vzz = +0.26 along c (towards a neighbouring Ru) and η = 0.", "By Löwdin's projections, Ru1's d orbitals hold 7.62 electrons, and dxy + dx²−y² − (dxz + dyz)/2 − dz² is +0.01, with z along the axis of Vzz; Ru2's d orbitals hold 7.52 electrons, and dxy + dx²−y² − (dxz + dyz)/2 − dz² is −0.02, with z along the axis of Vzz. These counts move charge from anions to cations, so they compare only between sites with like neighbours, and to about 0.03 electron. A positive imbalance makes Vzz more positive, but uneven p orbitals, which aren't counted, often outweigh it."]}, "run_times": {"this_property": ["r²SCAN single point with electric field gradients (6 atoms, 4,056 k-points): 11 s on 16 vCPUs (AMD EPYC).", "r²SCAN single point with electric field gradients (6 atoms, 1,960 k-points): 20 s on 4 vCPUs (AMD EPYC).", "r²SCAN single point (6 atoms, 968 k-points): 14 s on 4 vCPUs (AMD EPYC).", "Together these used 5.2 vCPU-minutes."]}}